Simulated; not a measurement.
{"formula": "LaCuZn2", "space_group": "Cmcm", "property": "relaxed structure and formation energy", "method": {"name": "r²SCAN", "program": "dft", "known_error": "On alloys and other crystals with few anions or none in our tests, it missed measured formation enthalpies by 0.05 eV per atom and volumes by 1.5% on average. Its competing phases and elements may have used any of our builds. Put on one zero, their energies agreed within 0.13 meV per atom in nine of ten, but about one magnetic run in fifty ended in another state."}, "notes": ["A learned potential took the relaxation's first steps, and DFT finished it. No distortion of lower symmetry was looked for, except any that an order of spins or orbitals brings, so the crystal may be unstable against one.", "The hull is built from a list of measured and predicted phases of these elements, in the same method. Most of those were relaxed by a learned potential and then loosely by DFT, which in a few left the potential's cell as it was.", "In our tests the cohesive energies of 22 transition metals missed by 0.4 eV per atom on average, and a compound carries its elements' errors in proportion.", "The states at the Fermi level are averaged over about 0.1 eV.", "The formation energy is relative to double hcp La, fcc Cu and hcp Zn.", "Our list of phases has no other structure of this formula, so none was compared."], "values": {"formation_energy_eV_per_atom": -0.31, "energy_above_hull_meV_per_atom": 21, "cohesive_energy_eV_per_atom": 3.0, "band_gap_eV": 0.0, "states_at_fermi_level_per_eV_per_atom": 0.42, "unenhanced_sommerfeld_coefficient_mJ_per_K2_per_mol_of_atoms": 0.98, "density_g_per_cm3": 7.29, "volume_Å3_per_atom": 18.97, "magnetic_order": "none", "dimensions_of_bonding": 3, "is_polar": false, "nearest_neighbours_Å": {"Cu–Zn": 2.59, "La–Cu": 2.83}, "neighbours": {"La": "3 Cu (1 at 2.83 and 2 at 3.02 Å), 10 Zn (2 at 3.08, 4 at 3.18 and 4 at 3.33 Å) and 2 La at 3.80 Å [2 more Cu at 3.79 Å]", "Cu": "6 Zn (2 at 2.59 and 4 at 2.67 Å) and 3 La (1 at 2.83 and 2 at 3.02 Å)", "Zn": "3 Cu (1 at 2.59 and 2 at 2.67 Å), 4 Zn (1 at 2.66, 1 at 2.92 and 2 at 3.16 Å) and 5 La (1 at 3.08, 2 at 3.18 and 2 at 3.33 Å)"}, "lowest_mixture_of_other_formulas": [{"formula": "LaCu2Zn3", "space_group": "P6/mmm", "share_of_atoms": 0.5, "formation_energy_eV_per_atom": -0.313, "structure_is_by_analogy": true}, {"formula": "LaZn2", "space_group": "Imma", "share_of_atoms": 0.375, "formation_energy_eV_per_atom": -0.4, "structure_is_from": "the Materials Project"}, {"formula": "LaCu2", "space_group": "P6/mmm", "share_of_atoms": 0.125, "formation_energy_eV_per_atom": -0.195, "structure_is_from": "the Materials Project"}], "energy_above_that_mixture_meV_per_atom": 21}, "structure": {"cell": {"a": 4.403, "b": 9.796, "c": 7.039}, "sites": [["La", "4c", 0, 0.0733, 0.25], ["Cu", "4c", 0, 0.784, 0.25], ["Zn", "8f", 0, 0.3573, 0.0608]], "relaxed_in": "r²SCAN", "before_relaxation": {"source": "a calculated one from the Alexandria database", "space_group": "Cmcm", "cell": {"a": 4.435, "b": 9.91, "c": 7.098}, "sites": [["La", "4c", 0, 0.0753, 0.25], ["Cu", "4c", 0, 0.7839, 0.25], ["Zn", "8f", 0, 0.3607, 0.0603]]}}, "notes_on_the_results": {"notes": ["The relaxed crystal is itself among the listed phases, one from Alexandria.", "No lower state came from starting with parallel or opposed spins."]}, "run_times": {"relaxation_and_ground_state": ["The learned potential PET-MAD, first guess at the structure, which DFT may not use (8 atoms): 16 s on 4 vCPUs (AMD EPYC).", "r²SCAN single point, 8 runs (8 atoms): from 8 s (240 k-points, light settings) to 21 s (240 k-points, spin-polarised, light settings) on 4 vCPUs (AMD EPYC), summing to 2.1 min.", "r²SCAN single point, 4 runs (16 atoms, spin-polarised, light settings): from 11 s (120 k-points) to 21 s (150 k-points) on 16 vCPUs (AMD EPYC), summing to 64 s.", "r²SCAN relaxation, 2 runs (8 atoms): 12 s (240 k-points, 7 steps) and 15 s (600 k-points, 5 steps) on 16 vCPUs (AMD EPYC).", "r²SCAN single point with band energies (8 atoms, 288 k-points, bands at 262 k-points): 11 s on 16 vCPUs (AMD EPYC).", "Together these used 37 vCPU-minutes."]}}